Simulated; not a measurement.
{"formula": "CaZrF6", "space_group": "Fm-3m", "property": "elastic stiffness", "method": {"name": "r²SCAN, from the stresses under strains of about 1% with the atoms relaxed, at 0 K", "program": "dft", "known_error": "In our tests of r²SCAN on semiconductors and insulators without moments, the bulk modulus was typically 6% from the measured one (167 crystals), and the shear modulus 4%, mostly too high (57)."}, "notes": ["The constants are the independent ones, in Voigt's notation.", "The first three moduli are a polycrystal's, as Hill's means of Reuss's and Voigt's bounds, and they give the sound speeds and the Debye temperature. The hydrostatic bulk modulus is a single crystal's, in the limit of zero pressure. The minimum conductivity is Cahill's estimate of what vibrations alone would carry in the same solid fully disordered, at high temperature, and isn't the crystal's.", "An elastically stable crystal can still have unstable vibrations.", "The remaining notes are on the crystal's structure and ground state.", "The gap of a halide in r²SCAN is typically 25 to 35% too narrow, by our tests."], "caution": "Some of these results are doubtful; see the notes after them.", "structure": {"cell": {"a": 8.533}, "sites": [["Ca", "4a", 0, 0, 0], ["Zr", "4b", 0.5, 0.5, 0.5], ["F", "24e", 0.2639, 0, 0]], "relaxed_in": "r²SCAN", "starting_structure": "a calculated one from the Materials Project"}, "values": {"bulk_modulus_GPa": 61.2, "shear_modulus_GPa": 24.2, "young_modulus_GPa": 64.2, "poisson_ratio": 0.33, "elastically_stable": true, "elastic_constants_GPa": {"C11": 162, "C12": 10.7, "C44": 8.5}, "density_g_per_cm3": 2.62, "hydrostatic_bulk_modulus_GPa": 61.2, "bulk_modulus_bounds_GPa": [61.2, 61.2], "shear_modulus_bounds_GPa": [13.1, 35.4], "universal_anisotropy_index": 8.5, "bulk_over_shear_modulus": 2.52, "young_moduli_along_x_y_z_GPa": [161, 161, 161], "linear_compressibilities_along_x_y_z_per_TPa": [5.45, 5.45, 5.45], "longitudinal_sound_speed_km_per_s": 5.97, "transverse_sound_speed_km_per_s": 3.04, "mean_sound_speed_km_per_s": 3.41, "debye_temperature_K": 377, "minimum_lattice_thermal_conductivity_W_per_m_K": 0.93}, "measured": ["Measured: bulk modulus 37 GPa (300 K)."], "ground_state": {"method": "r²SCAN", "program": "dft", "energy_above_hull_meV_per_atom": 38, "magnetic_order": "none"}, "notes_on_the_results": {"notes": ["The crystal is so anisotropic that its polycrystal's shear modulus, and what follows from that, is only a rough guide.", "The remaining notes are on the crystal's structure and ground state.", "The crystal lies 38 meV per atom above another structure of this formula, one from our own calculations in space group P2_1/m."]}, "run_times": {"this_property": ["r²SCAN relaxation in a fixed cell for the elastic constants, 2 runs (8 atoms, 5×5×5 k-mesh, 3 steps): 6 to 9 s each on 4 vCPUs (Intel Xeon 6975P-C)."]}}